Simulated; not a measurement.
{"formula": "Y2In2Al", "space_group": "C2/m", "property": "plasma frequency and Fermi velocity", "method": {"name": "r²SCAN", "program": "The DFT code and BoltzTraP2 26.3.1", "known_error": "In our tests on 28 metals, its plasma frequencies missed the measured ones by 13% in the median and were mostly too high, most of all in the magnets Fe and FeSn, at 1.7 and 2.6 times the measured."}, "notes": ["BoltzTraP2 interpolated the bands from 1713 irreducible k-points. The sums over the Fermi surface are at 300 K, without spin–orbit coupling. The plasma frequency is Drude's, unscreened. All electrons are taken to have one mean free path λ, which isn't calculated. Correlations that make electrons heavier are left out."], "values": {"plasma_frequency_eV": 2.92, "rms_fermi_velocity_1e5_m_per_s": 3.64, "resistivity_times_mean_free_path_1e-16_ohm_m2": 22.4, "lowest_plasma_frequency_eV": 2.51, "highest_plasma_frequency_eV": 3.38, "resistivity_times_mean_free_path_along_best_axis_1e-16_ohm_m2": 16.7, "resistivity_times_mean_free_path_along_worst_axis_1e-16_ohm_m2": 30.1}, "structure": {"cell": {"a": 11.248, "b": 4.577, "c": 10.908, "beta": 116.14}, "sites": [["Y", "4i", -0.0013, 0, 0.175], ["Y", "4i", 0.1807, 0, 0.603], ["In", "4i", 0.352, 0, 0.9405], ["In", "4i", 0.4646, 0, 0.6129], ["Al", "4i", 0.2858, 0, 0.175]], "relaxed_in": "r²SCAN", "starting_structure": "a calculated one from the Alexandria database"}, "ground_state": {"method": "r²SCAN", "program": "dft", "energy_above_hull_meV_per_atom": 42, "magnetic_order": "none"}, "notes_on_the_results": {"notes": ["The plasma frequency is 3.38 eV at 12° from c, 2.80 at 12° from the normal to the bc plane and 2.51 along b, with a root mean square of 2.92. On their own k-mesh, these sums have 0.62 states per eV and atom at the Fermi level.", "The resistivity times λ is 16.7 × 10⁻¹⁶ Ω m² at 5° from c, 24.7 at 5° from the normal to the bc plane and 30.1 along b, with a harmonic mean of 22.4."]}, "run_times": {"this_property": ["r²SCAN single point with band energies, 7 runs (10 atoms, 200 k-points): from 10 s (bands at 86 k-points) to 47 s (bands at 1,713 k-points) on 16 vCPUs (AMD EPYC), summing to 2.7 min.", "BoltzTraP2, band interpolation and Boltzmann transport, 4 runs (10 atoms, 6 bands): from 2 s (86 irreducible k-points) to 12 s (1,713 irreducible k-points) on 4 vCPUs (AMD EPYC), summing to 21 s.", "Together these used 44 vCPU-minutes."]}}